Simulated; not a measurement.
{"formula": "CsYGeSe3", "space_group": "P2_1/m", "property": "refractive index and optical absorption", "method": {"name": "r²SCAN+rVV10 by independent particles, moved to HSE06's gap, without excitons, local fields, phonons or spin–orbit coupling", "program": "dft", "known_error": "In our tests on 54 crystals with direct gaps over 1.2 eV, it missed the refractive index measured below the gap by 3% on average, while Abbe numbers were about a quarter too high, and absorption near the edge was often only half the measured."}, "notes": ["The onsets share the error of HSE06's gap. In our tests on 150 semiconductors to which it gave 1 to 4 eV, HSE06 missed the measured gap by 0.3 eV on average, and was up to about 1 eV too narrow in ionic ones.", "The remaining notes are on the crystal's structure and ground state.", "The gap in r²SCAN+rVV10 is typically 20 to 30% too narrow, by our tests."], "values": {"refractive_index_at_long_wavelengths": 2.56, "electronic_permittivity": 6.55, "refractive_index_at_589_nm": 3.01, "refractive_index_at_589_nm_by_polarisation": {"at 21° from c": 2.52, "at 44° from a": 2.62, "along b": 3.73}, "birefringence_at_long_wavelengths": 0.441, "birefringence_at_589_nm": 1.217, "abbe_number": null, "onset_of_direct_absorption_at_1_per_μm_eV": 1.68, "onset_above_band_gap_eV": 0.16, "onset_of_direct_absorption_at_10_per_μm_eV": 2.33, "direct_absorption_at_589_nm_per_μm": 2.4, "efficiency_of_an_ideal_solar_cell_0.5_μm_thick_by_direct_absorption_percent": 25.0}, "structure": {"cell": {"a": 9.073, "b": 4.038, "c": 11.424, "beta": 112.48}, "sites": [["Cs", "2e", 0.2323, 0.25, 0.2782], ["Y", "2e", 0.6322, 0.25, 0.1563], ["Ge", "2e", 0.1257, 0.25, 0.5578], ["Se", "2e", 0.1226, 0.25, 0.7708], ["Se", "2e", 0.6032, 0.25, 0.9014], ["Se", "2e", 0.6772, 0.25, 0.4207]], "relaxed_in": "r²SCAN+rVV10", "starting_structure": "a calculated one from the Alexandria database"}, "ground_state": {"method": "r²SCAN+rVV10", "program": "dft", "energy_above_hull_meV_per_atom": 24, "magnetic_order": "none"}, "notes_on_the_results": {"notes": ["Every transition is moved up by 0.34 eV, which makes the least direct gap 1.61 eV, as in HSE06. The band gap in HSE06 is 1.52 eV, and without phonons nothing is absorbed between the two.", "The transition across r²SCAN+rVV10's least direct gap, at Γ, is weak: its Kane energy 2|p|²/m is 0.37 eV, as a mean over polarisations. The first transition at that point whose mean Kane energy is 1 eV or more lies 1.15 eV higher.", "Some polarisation reaches 1 per μm at 1.62 eV, and at 2.46 eV all of them do, a spread of 0.84 eV. The first polarisation lies nearly perpendicular to the bc plane and the last along c, 83° apart.", "Up to 9 eV, the mean ε₂, smoothed by 0.1 eV, has peaks of 5.7 at 2.5 eV, 9.1 at 3.9 eV and 8.3 at 6.3 eV.", "Light of 589 nm lies above the direct gap, so the index there is the real part of a complex one, which we haven't tested and which can change fast with the wavelength. The mean index doesn't rise from 656 nm to 486, where it is 2.88 and 2.73, so it has no Abbe number.", "Sunlight (AM1.5G) offers 28.2 mA/cm² above the band gap of 1.52 eV, of which a film 500 nm thick on a mirror, with no reflection at its front, absorbs 22.3 by direct transitions. With only the radiative loss of a perfect absorber with that gap, a film's efficiency would be 25.0%."]}, "run_times": {"this_property": ["HSE06 single point with band energies (12 atoms, 48 k-points, bands at 3 k-points): 18 s on 32 vCPUs (AMD EPYC).", "r²SCAN+rVV10 single point with independent-particle optics (12 atoms, 48 k-points, 159 bands, k·p interpolation between the k-points): 2.5 min on 4 vCPUs (Intel Xeon).", "r²SCAN+rVV10 single point with independent-particle optics (12 atoms, 48 k-points, 1 k-point for the optics, 30 empty bands): 67 s on 4 vCPUs (Intel Xeon).", "Together these used 24 vCPU-minutes."]}}